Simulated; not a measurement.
{"formula": "Zn2SnO4", "space_group": "Cmmm", "property": "surface energy and band edges", "of": {"face": "(1 1 0)", "termination": "Zn, with O at 0.43 Å beneath it as cut"}, "method": {"name": "r²SCAN on a slab, with HSE06 for the band edges that are marked so", "program": "dft", "known_error": "In our tests on ten faces, ionisation energies were on average 0.4 eV off in HSE06 and 0.8 in r²SCAN, and up to 1.1 and 1.7 too low (MgO), and seven faces' affinities 0.3 and 0.4 eV off on average, and up to 0.9 and 1.2; the surface energy is untested."}, "notes": ["The cut breaks 11.7 Zn–O (2.05 Å) bonds per nm², for the two new faces together.", "The slab is bare and stoichiometric. A learned potential (PET-OMat) chose its cut and starting positions, from which r²SCAN relaxed it, with its middle held. A reconstruction may have been missed.", "The values leave out spin–orbit coupling.", "The remaining notes are on the crystal's structure and ground state.", "The gap of an oxide of Zn, Cd, In or tetravalent Sn in r²SCAN is often half the real one."], "caution": "The crystal's structure or ground state is in some doubt; see the notes after the results.", "structure": {"cell": {"a": 5.701, "b": 8.912, "c": 3.222}, "sites": [["Zn", "4i", 0, 0.163, 0], ["Sn", "2c", 0.5, 0, 0.5], ["O", "4g", 0.2533, 0, 0], ["O", "4j", 0, 0.2759, 0.5]], "relaxed_in": "r²SCAN", "starting_structure": "a guess, made by putting other elements into another crystal's structure, and relaxing or resizing it with learned potentials", "slab": {"atoms": 35, "thickness_A": 24.0, "surface_cell": {"a": 3.22, "b": 5.29, "gamma": 90.0}}}, "values": {"surface_energy_J_per_m2": 0.56, "ionisation_energy_eV": 6.45, "electron_affinity_eV": 5.12, "ionisation_energy_hse06_eV": 7.27, "electron_affinity_hse06_eV": 4.78, "gap_at_face_eV": 1.33, "tensile_surface_stress_averaged_over_directions_N_per_m": 0.4, "outer_atoms_move_out_from_slab_middle_A": {"Zn": -0.37}}, "measured": ["Measured on Zn2SnO4 (Fd-3m): electron affinity 4.1 eV.", "Measured on Zn2SnO4 (Fd-3m): electron affinity 4.33 eV.", "Measured on Zn2SnO4 (Fd-3m): ionisation energy 7.94 eV."], "ground_state": {"method": "r²SCAN", "program": "dft", "energy_above_hull_meV_per_atom": 51, "magnetic_order": "none"}, "notes_on_the_results": {"notes": ["The remaining notes are on the crystal's structure and ground state.", "Another structure of this formula, one from the Materials Project in space group Imma, lies 32 meV per atom below the crystal."]}, "run_times": {"this_property": ["The learned potential PET-OMat, first guess at the structure, which DFT may not use (7 atoms): 12 s on 4 vCPUs (AMD EPYC).", "The learned potential PET-OMat, screening and relaxations of candidate slabs, 3 runs (at most 128 atoms): from 59 s (1 face) to 4.4 min (13 faces) on 16 vCPUs (AMD EPYC), summing to 6.7 min.", "r²SCAN relaxation in a fixed cell, 6 runs (cell with vacuum): from 8 s (21 atoms, 20 k-points, 4 steps) to 39 s (63 atoms, 10 k-points, 6 steps) on 16 vCPUs (AMD EPYC), summing to 2.2 min.", "r²SCAN single point, 7 runs: from 8 s (7 atoms, 140 k-points) to 20 s (21 atoms, 28 k-points, cell with vacuum) on 4 vCPUs (AMD EPYC), summing to 94 s.", "r²SCAN single point, 6 runs (cell with vacuum): from 10 s (28 atoms, 16 k-points) to 43 s (63 atoms, 27 k-points) on 16 vCPUs (AMD EPYC), summing to 1.9 min.", "r²SCAN single point with band energies, 3 runs (cell with vacuum): from 22 s (35 atoms, 28 k-points, bands at 37 k-points) to 72 s (63 atoms, 27 k-points, bands at 23 k-points) on 16 vCPUs (AMD EPYC), summing to 2.2 min.", "r²SCAN single point with band energies, 2 runs (7 atoms, bands at 1 k-point): 6 s (225 k-points) and 6 s (96 k-points) on 4 vCPUs (AMD EPYC).", "HSE06 single point with band energies (7 atoms, 225 k-points, bands at 3 k-points): 15 s on 16 vCPUs (AMD EPYC).", "HSE06 single point, 3 runs (cell with vacuum): from 82 s (21 atoms, 12 k-points) to 24 min (42 atoms, 10 k-points) on 16 vCPUs (AMD EPYC), summing to 27 min.", "Together these used 11 vCPU-hours.", "These runs were for 3 cuts of its faces together."]}}